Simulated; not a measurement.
{"formula": "Ti5ZnGa3", "space_group": "P6_3/mcm", "property": "electric field gradients and quadrupole couplings", "method": {"name": "r²SCAN", "program": "dft", "known_error": "In our tests on 74 crystals, none a known magnet or with a U, 83 quadrupole couplings lay typically 10% from the measured ones, but small ones can be far off, and in four salts with nearly degenerate d orbitals Fe's Mössbauer splittings were mostly 1.6 to 3 times too large."}, "notes": ["The gradients are for atoms at rest. Vzz is the tensor's principal value of largest size. A coupling is the size of eQVzz/h, for the isotope's tabulated quadrupole moment Q (Stone, IAEA, INDC(NDS)-0833, 2021). A site's number counts its element's sites in the structure's order.", "The gradients are those of the magnetic state, whose order, uneven filling of the orbitals or slight distortion can give a site a gradient or an asymmetry that the structure's symmetry forbids. Where it makes a site's atoms differ, the largest is given. An NQR line leaves out the hyperfine field of that order, which would split it.", "The remaining notes are on the crystal's structure and ground state.", "r²SCAN can give a metal moments that are too large, or that the real one lacks, and can choose the wrong order."], "caution": "Some of these results are doubtful; see the notes after them.", "values": {"sites": {"Ti1": {"Vzz_1e21_V_per_m2": 0.27, "asymmetry": 0.0, "isotope": "49Ti", "quadrupole_coupling_size_MHz": 1.62, "highest_NQR_line_MHz": 0.348}, "Ti2": {"Vzz_1e21_V_per_m2": -3.56, "asymmetry": 0.35, "isotope": "49Ti", "quadrupole_coupling_size_MHz": 21.2, "highest_NQR_line_MHz": 4.5}, "Zn": {"Vzz_1e21_V_per_m2": -1.47, "asymmetry": 0.0, "isotope": "67Zn", "quadrupole_coupling_size_MHz": 4.32, "highest_NQR_line_MHz": 1.3}, "Ga": {"Vzz_1e21_V_per_m2": -5.3, "asymmetry": 0.16, "Vzz_axis": "at right angles to c", "isotope": "69Ga", "quadrupole_coupling_size_MHz": 21.9, "highest_NQR_line_MHz": 11.0}}}, "structure": {"cell": {"a": 7.795, "c": 5.397}, "sites": [["Ti", "4d", "1/3", "2/3", 0], ["Ti", "6g", 0.2986, 0, 0.25], ["Zn", "2b", 0, 0, 0], ["Ga", "6g", 0.6337, 0, 0.25]], "relaxed_in": "r²SCAN", "starting_structure": "a calculated one from the Alexandria database"}, "ground_state": {"method": "r²SCAN", "program": "dft", "energy_above_hull_meV_per_atom": 15, "magnetic_order": "antiferromagnetic"}, "notes_on_the_results": {"notes": ["By Löwdin's projections, Ga's p orbital along the axis of Vzz holds 1.00 electrons, and the two across it 0.92 each on average. These counts move charge from anions to cations, so they compare only between sites with like neighbours, and to about 0.03 electron. In our tests an imbalance of under 0.2 electron followed the gradient poorly.", "At Ti1, Ti2 and Zn, a coarser mesh of k-points may change the gradient by up to a quarter, or by 0.04 × 10²¹ V/m² where it is small."]}, "run_times": {"this_property": ["r²SCAN single point with electric field gradients, 2 runs (18 atoms, spin-polarised): 68 s (441 k-points) and 98 s (768 k-points) on 16 vCPUs (AMD EPYC).", "r²SCAN single point (18 atoms, 441 k-points, spin-polarised): 76 s on 16 vCPUs (AMD EPYC).", "Together these used 65 vCPU-minutes."]}}